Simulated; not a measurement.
{"series": "Capture at the (+1/0) level of defects on a site of S in zinc-blende ZnS", "what_changes": "the atom that is put in", "about": "These values are gathered from the members' own records, and the series may have further members that aren't given here. A pair of members is compared in the methods that have both. The methods disagree on it if two put it in opposite orders, each by more than any stated margin, and it's otherwise too close to tell if one is within that margin. Signs are counted likewise. A percentage is null where the mean size is within the margin. Agreement between methods doesn't show that they're right.", "quantities": [{"quantity": "the level above the valence band, in eV", "methods_and_checks": ["DFT, in supercells of 120 to 224 sites, with the screened hybrid HSE06, r²SCAN with 1/ε∞ of exact exchange (DD-r²SCAN), the middle-range hybrid HISS and plain r²SCAN. Each has its own band edges and its own curves, along the line between the two charges' minima. A small v is a vacancy. HSE06's levels passed their lab check, missing 55 measured ones, mostly in Si, Ge and GaN, by 0.13 eV on average (10% of the gap), while HISS's and r²SCAN's failed it. HSE06's differences within a host missed by 0.14 eV, nearly their own mean size, its only three in oxides were about 0.4 eV too shallow, and no gate oxide or silicon nitride was checked."], "members": [{"member": "v_S", "note": "+1 is never the stable charge. Its own record has further notes.", "HSE06": 1.22, "DD-r²SCAN": 1.53, "HISS": 1.7, "r²SCAN": 0.77}, {"member": "N_S", "note": "Its own record has further notes. In N_S(+1), N has left its site. It's outside the gap in r²SCAN.", "HSE06": 0.12, "DD-r²SCAN": 0.1, "HISS": 0.24, "r²SCAN": -0.54}, {"member": "P_S", "note": "Its own record has further notes. It's outside the gap in r²SCAN.", "HSE06": 0.52, "DD-r²SCAN": 0.61, "HISS": 0.77}]}, {"quantity": "the mean of the two charges' relaxation energies, in eV", "methods_and_checks": ["DFT, in supercells of 120 to 224 sites, with the screened hybrid HSE06, r²SCAN with 1/ε∞ of exact exchange (DD-r²SCAN), the middle-range hybrid HISS and plain r²SCAN. Each has its own band edges and its own curves, along the line between the two charges' minima. A small v is a vacancy. These missed their lab check: 20 in HSE06, mostly in GaN, were too large by 0.17 eV on average (53% of their mean), as an offset and not a factor, though changes within a host were good to 28%."], "members": [{"member": "v_S", "note": "+1 is never the stable charge. Its own record has further notes. r²SCAN's rests on an extended curve.", "HSE06": 1.26, "DD-r²SCAN": 1.34, "HISS": 1.37, "r²SCAN": 1.24}, {"member": "N_S", "note": "Its own record has further notes. In N_S(+1), N has left its site. HSE06's, DD-r²SCAN's and r²SCAN's rest on an extended curve.", "HSE06": 2.11, "DD-r²SCAN": 2.21, "HISS": 2.45}, {"member": "P_S", "note": "Its own record has further notes. HSE06's and r²SCAN's rest on an extended curve.", "HSE06": 1.8, "DD-r²SCAN": 1.85, "HISS": 2.03}]}, {"quantity": "the classical barrier to capturing an electron, in eV, where the level is in the gap and the curves give one under 2.5", "methods_and_checks": ["DFT, in supercells of 120 to 224 sites, with the screened hybrid HSE06, r²SCAN with 1/ε∞ of exact exchange (DD-r²SCAN), the middle-range hybrid HISS and plain r²SCAN. Each has its own band edges and its own curves, along the line between the two charges' minima. A small v is a vacancy. These missed their lab check: half of 16 in HSE06 were 0.12 to 2.3 eV where the measured activation energy is under 0.09, so a high one doesn't show that the real capture is slow."], "members": [{"member": "v_S", "note": "+1 is never the stable charge. Its own record has further notes."}, {"member": "N_S", "note": "Its own record has further notes. In N_S(+1), N has left its site. HSE06's and HISS's rest on an extended curve. In DD-r²SCAN the carrier moves to other atoms on the way to the conduction band, and the curves follow it.", "HSE06": 0.01, "HISS": 0.0}, {"member": "P_S", "note": "Its own record has further notes. DD-r²SCAN's and HISS's rest on an extended curve.", "HSE06": 0.0, "DD-r²SCAN": 0.06, "HISS": 0.01}]}, {"quantity": "the classical barrier to capturing a hole, in eV, where the level is in the gap and the curves give one under 2.5", "methods_and_checks": ["DFT, in supercells of 120 to 224 sites, with the screened hybrid HSE06, r²SCAN with 1/ε∞ of exact exchange (DD-r²SCAN), the middle-range hybrid HISS and plain r²SCAN. Each has its own band edges and its own curves, along the line between the two charges' minima. A small v is a vacancy. These missed their lab check: half of 16 in HSE06 were 0.12 to 2.3 eV where the measured activation energy is under 0.09, so a high one doesn't show that the real capture is slow."], "members": [{"member": "v_S", "note": "+1 is never the stable charge. Its own record has further notes. DD-r²SCAN's and HISS's rest on an extended curve.", "HSE06": 0.0, "DD-r²SCAN": 0.01, "HISS": 0.02, "r²SCAN": 0.06}, {"member": "N_S", "note": "Its own record has further notes. In N_S(+1), N has left its site."}, {"member": "P_S", "note": "Its own record has further notes. HSE06's rests on an extended curve.", "DD-r²SCAN": 0.07}]}]}